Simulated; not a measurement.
{"formula": "Ni2RhIr2", "space_group": "P-3m1", "property": "Bader charges", "method": {"name": "r²SCAN, with Bader's analysis of the density", "program": "our DFT code", "known_error": "In our tests on over 100 crystals, our DFT code's and VASP's mean charges of an element differed by 0.01 e in the median, and by about 0.3 e at most, in perchlorates, where our DFT code's match a calculation with all the electrons."}, "notes": ["A Bader charge is not an oxidation state: in a salt it's usually smaller, and in an alloy it also counts how the atoms share the space.", "Our own script averages the atoms' charges, and gives any maximum of the density on a bond between two like atoms of a non-metal or metalloid to those atoms.", "Electrons between the atoms, as in an electride, count as an atom's unless the density has a maximum there.", "The values leave out spin–orbit coupling.", "The remaining notes are on the crystal's structure and ground state.", "r²SCAN can give a metal moments that are too large, or that the real one lacks, and can choose the wrong order."], "structure": {"cell": {"a": 2.667, "c": 10.498}, "sites": [["Ni", "2d", "1/3", "2/3", 0.4076], ["Rh", "1a", 0, 0, 0], ["Ir", "2d", "1/3", "2/3", 0.787]], "relaxed_in": "r²SCAN", "starting_structure": "a calculated one from the Alexandria database"}, "values": {"mean_charges_e": {"Ni": 0.15, "Rh": 0.08, "Ir": -0.19}, "mean_basin_volumes_Å3": {"Ni": 11.0, "Rh": 13.1, "Ir": 14.8}}, "ground_state": {"method": "r²SCAN", "program": "our DFT code", "energy_above_hull_meV_per_atom": 76, "magnetic_order": "ferromagnetic"}, "run_times": {"this_property": ["Our DFT code, r²SCAN single point with Bader charges (5 atoms, 2,304 k-points, spin-polarised): 2.0 min on 4 vCPUs (Intel Xeon)."]}}